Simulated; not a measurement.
{"formula": "CaAlSiN3", "space_group": "Cc", "property": "relaxed structure and ground state", "method": {"name": "rev-vdW-DF2", "program": "VASP 6.6.1", "in_general": "The crystal is relaxed with density functional theory in VASP, a plane-wave PAW code, using rev-vdW-DF2, a nonlocal van der Waals functional, with spin. DFT starts from a learned potential's guess (PET-MAD or PET-OMat) where that lies near the starting structure, and from the starting structure too where the guess goes far. A few collinear magnetic orders are tried wherever a moment survives, and the relaxation keeps the starting symmetry unless such an order lowers it. All this is at 0 K, for perfectly ordered crystals, without zero-point energy, spin–orbit coupling or a Hubbard U. VASP gives the energies, forces and stresses, and our own optimiser moves the atoms and the cell, with the stress corrected for the finite cutoff.", "caveats": ["Al and Si are usually mixed on one site. Here they are ordered, in Cc."]}, "structure": {"cell": {"a": 9.882, "b": 5.668, "c": 5.053, "beta": 90.15}, "sites": [["Ca", "4a", 0, 0.1862, 0], ["Al", "4a", 0.1761, 0.3402, 0.4674], ["Si", "4a", 0.3283, 0.1576, 0.9722], ["N", "4a", -0.0051, 0.2491, 0.5094], ["N", "4a", 0.2147, 0.3594, 0.103], ["N", "4a", 0.2936, 0.1167, 0.6289]], "relaxed_in": "rev-vdW-DF2", "starting_structure": "a guess, made by putting its elements into the structure of NaSi2N3 from the Materials Project", "before_relaxation": {"space_group": "Cc", "cell": {"a": 9.791, "b": 5.683, "c": 5.047, "beta": 90}, "sites": [["Ca", "4a", 0, 0.1641, 0], ["Al", "4a", 0.1707, 0.3461, 0.4715], ["Si", "4a", 0.3293, 0.1539, 0.9715], ["N", "4a", 0, 0.2733, 0.5141], ["N", "4a", 0.2191, 0.3747, 0.124], ["N", "4a", 0.2809, 0.1253, 0.624]]}}, "values": {"volume_Å3_per_atom": 11.79, "density_g_per_cm3": 3.22, "formation_energy_eV_per_atom": -1.465, "band_gap_eV": 3.34, "least_direct_gap_eV": 3.37, "magnetic_order": "none"}, "notes_on_the_results": {"notes": ["Relaxed CaAlSiN₃: space group Cc, 12 atoms in the primitive cell, 11.79 Å³ per atom, 3.22 g/cm³", "Neighbours: Ca has 5 N at 2.39 to 2.60 Å [1 more N at 3.20 Å]. Al has 4 N (1 at 1.87, 2 at 1.88 and 1 at 1.90 Å) [AlN₄ tetrahedron, angles 105 to 114°]. Si has 4 N (1 at 1.73, 1 at 1.74 and 2 at 1.78 Å) [SiN₄ tetrahedron, angles 106 to 114°]. N1 has 1 Si at 1.74 Å, 1 Al at 1.88 Å (Si–N–Al 144°) and 3 Ca (1 at 2.47, 1 at 2.50 and 1 at 2.60 Å). N2 has 1 Si at 1.73 Å, 2 Al at 1.87 and 1.88 Å and 1 Ca at 2.39 Å. N3 has 2 Si at 1.78 Å, 1 Al at 1.90 Å and 1 Ca at 2.42 Å. The shortest Ca–Al distance is 3.06 Å, Ca–Si 3.06 Å, Si–Si 3.09 Å, Al–Si 3.10 Å, Al–Al 3.11 Å and Ca–Ca 3.29 Å.", "Formation energy: −1.465 eV per atom, from fcc Ca (space group Fm-3m), fcc Al (space group Fm-3m), Si (space group Fd-3m) and N₂ molecules.", "Magnetism: no moments survive from a start with parallel spins.", "Band gap (rev-vdW-DF2): 3.34 eV, indirect, from a point near k = (0, 0, 0.17) to Γ. At their nearest, the two edges' k-points lie 0.21 Å⁻¹ apart. The least direct gap is 3.37 eV, at Γ. Here k is in the reciprocal axes of the conventional cell."]}, "run_times": {"this_calculation": ["The learned potential PET-MAD, first guess at the structure, which DFT may not use (12 atoms): 11 s on 4 vCPUs (AMD EPYC).", "VASP, rev-vdW-DF2 single point, 2 runs (12 atoms): 78 s (144 k-points) and 80 s (36 k-points, spin-polarised, light settings) on 16 vCPUs (AMD EPYC).", "The learned potential PET-OMat, finite-difference Hessian to precondition DFT's relaxation (12 atoms): 17 s on 4 vCPUs (Intel Xeon).", "VASP, rev-vdW-DF2 relaxation (12 atoms, 36 k-points, 3 steps): 80 s on 16 vCPUs (AMD EPYC).", "VASP, rev-vdW-DF2 single point with band energies (12 atoms, 72 k-points, bands at 137 k-points): 95 s on 16 vCPUs (AMD EPYC).", "Together these used 91 vCPU-minutes."]}}